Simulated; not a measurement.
{"formula": "SnS", "space_group": "Cmcm", "property": "surface energy and band edges", "of": {"face": "(1 1 1)", "termination": "SnS, with SnS at 0.62 Å beneath it as cut"}, "method": {"name": "r²SCAN+rVV10 on a slab, with HSE06 for the band edges that are marked so", "program": "dft", "known_error": "In our tests on ten faces, ionisation energies were on average 0.4 eV off in HSE06 and 0.8 in r²SCAN, and up to 1.1 and 1.7 too low (MgO), and seven faces' affinities 0.3 and 0.4 eV off on average, and up to 0.9 and 1.2; the surface energy is untested."}, "notes": ["Layers, chains or molecules can stay where the learned potential left them, with forces under the limit, so the outer atoms' moves are unsure.", "The cut breaks 11.7 Sn–S (2.89 Å) bonds per nm², for the two new faces together.", "The slab is bare and stoichiometric. A learned potential (PET-OMat) chose its cut and starting positions, from which r²SCAN+rVV10 relaxed it, with its middle held. A reconstruction may have been missed.", "The values leave out spin–orbit coupling.", "The remaining notes are on the crystal's structure and ground state.", "A real form can lie above another if it is made at high pressure or temperature. DFT can also misrank two forms, as r²SCAN puts rutile above anatase, and hcp Co above bcc."], "caution": "Some of these results are doubtful; see the notes after them.", "structure": {"cell": {"a": 4.062, "b": 11.565, "c": 4.063}, "sites": [["Sn", "4c", 0, 0.1251, 0.25], ["S", "4c", 0, 0.3476, 0.25]], "relaxed_in": "r²SCAN+rVV10", "starting_structure": "a calculated one from the Materials Project", "slab": {"atoms": 32, "thickness_A": 22.3, "surface_cell": {"a": 5.75, "b": 6.13, "gamma": 76.4}}}, "values": {"surface_energy_J_per_m2": 0.32, "ionisation_energy_eV": 4.47, "electron_affinity_eV": 4.17, "ionisation_energy_hse06_eV": 4.54, "electron_affinity_hse06_eV": 3.98, "gap_at_face_eV": 0.3, "tensile_surface_stress_averaged_over_directions_N_per_m": -0.8, "outer_atoms_move_out_from_slab_middle_A": {"S": -0.06, "Sn": -0.11}}, "measured": ["Measured on SnS (Pnma): electron affinity 3.65 eV (single crystal, 300 K, XPS and IPES).", "Measured on SnS (Pnma): ionisation energy 4.71 eV (single crystal, 300 K, XPS)."], "ground_state": {"method": "r²SCAN+rVV10", "program": "dft", "energy_above_hull_meV_per_atom": 23, "magnetic_order": "none"}, "notes_on_the_results": {"notes": ["The surface stress isn't converged with thickness: a thinner slab gives -0.3 N/m.", "The remaining notes are on the crystal's structure and ground state.", "The crystal lies 23 meV per atom above another structure of this formula, a measured one (COD 8104281) in space group Pnma.", "In r²SCAN+rVV10, a gap as narrow as this crystal's is often half the real one, or less."]}, "run_times": {"this_property": ["The learned potential PET-OMat, first guess at the structure, which DFT may not use (4 atoms): 9 s on 4 vCPUs (Intel Xeon).", "The learned potential PET-OMat, screening and relaxations of candidate slabs, 3 runs (at most 128 atoms): from 33 s (1 face) to 73 s (13 faces) on 16 vCPUs (AMD EPYC), summing to 2.4 min.", "r²SCAN+rVV10 relaxation in a fixed cell, 6 runs (cell with vacuum): from 6 s (16 atoms, 36 k-points, 2 steps) to 50 s (32 atoms, 16 k-points, 8 steps) on 16 vCPUs (AMD EPYC), summing to 2.3 min.", "r²SCAN+rVV10 single point, 6 runs: from 7 s (4 atoms, 294 k-points) to 20 s (16 atoms, 49 k-points, cell with vacuum) on 4 vCPUs (AMD EPYC), summing to 67 s.", "r²SCAN+rVV10 single point, 6 runs (cell with vacuum): from 7 s (24 atoms, 9 k-points) to 26 s (40 atoms, 20 k-points) on 16 vCPUs, summing to 89 s.", "r²SCAN+rVV10 single point with band energies, 3 runs (cell with vacuum): from 11 s (16 atoms, 49 k-points, bands at 39 k-points) to 47 s (40 atoms, 20 k-points, bands at 29 k-points) on 16 vCPUs (AMD EPYC), summing to 97 s.", "r²SCAN+rVV10 single point with band energies (4 atoms, 300 k-points, bands at 1 k-point): 5 s on 4 vCPUs (AMD EPYC).", "HSE06 single point with band energies (4 atoms, 300 k-points, bands at 5 k-points): 15 s on 16 vCPUs (AMD EPYC).", "HSE06 single point, 3 runs (cell with vacuum): from 50 s (12 atoms, 16 k-points) to 5.5 min (24 atoms, 9 k-points) on 16 vCPUs (AMD EPYC), summing to 12 min.", "Together these used 5.4 vCPU-hours.", "These runs were for 3 cuts of its faces together."]}}